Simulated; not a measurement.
{"formula": "FeCoB2", "space_group": "Pmn2_1", "property": "magnetic ground state among collinear orders", "method": {"name": "r²SCAN", "program": "dft", "known_error": "On metals of V to Ni other than oxides and halides in our tests, it told rightly whether a magnet has a net moment or is an antiferromagnet in 82 of 96, made strong magnets' net moments 14% too large on average, and gave moments to 13 of 22 that have no magnetic order. Its competing phases and elements may have used one too. Put on one zero, their energies agreed within 0.13 meV per atom in nine of ten, but about one magnetic run in fifty ended in another state."}, "notes": ["The moments are spins alone, and a site's is that within a sphere whose radius is about 0.4 of its atom's shortest bond.", "A label such as B1 counts that element's sites, in the structure's order.", "Moments that are too large can reverse the polarisation's sign, as they do in iron.", "r²SCAN puts the magnetic metals Cr, Fe and Co too low in energy beside many of their compounds, so one that has been made can seem unstable, most of all where that element is among its competing phases.", "In our tests r²SCAN made most magnetic metals' net moments too large, a few by over half. A weak moment can be several times too large, and even a large one may not be real."], "caution": "Some of these results are doubtful; see the notes after them.", "values": {"magnetic_order": "ferrimagnetic", "kind_of_order_is_decided_in_this_method": true, "net_moment_μB_per_formula_unit": 1.31, "magnetisation_T": 0.49, "site_moments_μB": {"Fe": 1.86, "Co": -0.45, "B1": -0.04}, "spin_polarisation_at_fermi_level_percent": -58, "list_of_orders": [{"order": "parallel spins on Fe with Co opposed", "energy_meV_per_magnetic_atom": 0}, {"order": "spins opposed in none of the Fe–Fe pairs at 2.57 Å, none at 2.97 Å and all at 5.26 Å", "energy_meV_per_magnetic_atom": 10.6}, {"order": "spins opposed in half of the Fe–Fe pairs at 2.57 Å, none at 2.97 Å and half at 5.26 Å", "energy_meV_per_magnetic_atom": 74}, {"order": "spins opposed in all of the Fe–Fe pairs at 2.57 Å, none at 2.97 Å and all at 5.26 Å", "energy_meV_per_magnetic_atom": 82}]}, "structure": {"cell": {"a": 2.967, "b": 5.339, "c": 3.953}, "sites": [["Fe", "2a", 0, 0.0652, 0], ["Co", "2a", 0, 0.5766, 0.253], ["B", "2a", 0, 0.2264, 0.4961], ["B", "2a", 0, 0.7045, 0.754]], "relaxed_in": "r²SCAN", "starting_structure": "a calculated one from the Open Quantum Materials Database"}, "ground_state": {"method": "r²SCAN", "program": "dft", "energy_above_hull_meV_per_atom": 34}, "notes_on_the_results": {"notes": ["By their coarse meshes of k-points, the list's energies can be several meV off.", "The polarisation is averaged over about 0.1 eV, and is negative since it favours the minority spin.", "This is the lowest state found from 23 collinear starts. The list's distances and energies, per Fe, are from rougher runs with fewer k-points, on the structure relaxed from parallel spins. With the two compared states relaxed and with the full k-points, the best other state whose large spins aren't parallel lies 8.1 meV per Fe higher. The list leaves out further states, from +84 up."]}}